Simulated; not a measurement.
{"formula": "Tl2SbSe3", "space_group": "C2/m", "property": "relaxed structure and formation energy", "method": {"name": "r²SCAN+rVV10", "program": "our DFT code"}, "notes": ["A learned potential took the relaxation's first steps, and DFT finished it. No distortion of lower symmetry was looked for, except any that an order of spins or orbitals brings, so the crystal may be unstable against one.", "The values with spin–orbit coupling rest on a further run, with no atom moved. All the others leave it out. In our tests on six compounds, our DFT code and VASP differed by 0.01 eV per atom on average in the coupling's effect on the formation energy.", "The hull is built from a list of measured and predicted phases of these elements, in the same method. Most of those were relaxed by a learned potential and then loosely by DFT, which in a few left the potential's cell as it was.", "Without spin–orbit coupling, which lowers free atoms of Tl, Pb, Bi and Po, the cohesive energy is too high.", "A label such as Tl1 counts that element's sites, in the structure's order.", "The formation energy is relative to hcp Tl, rhombohedral Sb and trigonal Se.", "Our list of phases has no other structure of this formula, so none was compared."], "caution": "Some of these results are doubtful; see the notes after them.", "structure": {"cell": {"a": 7.172, "b": 12.399, "c": 7.905, "beta": 107.68}, "sites": [["Tl", "2a", 0, 0, 0], ["Tl", "2d", 0, 0.5, 0.5], ["Tl", "4g", 0, 0.333, 0], ["Sb", "4h", 0, 0.1669, 0.5], ["Se", "4i", 0.2386, 0, 0.7166], ["Se", "8j", 0.2389, 0.3335, 0.7154]], "relaxed_in": "r²SCAN+rVV10", "before_relaxation": {"source": "a calculated one from the Alexandria database", "space_group": "C2/m", "cell": {"a": 7.295, "b": 12.627, "c": 7.974, "beta": 107.78}, "sites": [["Tl", "2a", 0, 0, 0], ["Tl", "2d", 0, 0.5, 0.5], ["Tl", "4g", 0, 0.3337, 0], ["Sb", "4h", 0, 0.1672, 0.5], ["Se", "4i", 0.2361, 0, 0.7155], ["Se", "8j", 0.2396, 0.3321, 0.7145]]}}, "values": {"formation_energy_eV_per_atom": -0.362, "energy_above_hull_meV_per_atom": 21, "cohesive_energy_eV_per_atom": 2.96, "band_gap_eV": 0.0, "states_at_fermi_level_per_eV_per_atom": 0.03, "unenhanced_sommerfeld_coefficient_mJ_per_K2_per_mol_of_atoms": 0.07, "density_g_per_cm3": 7.61, "volume_Å3_per_atom": 27.91, "magnetic_order": "none", "formation_energy_with_spin_orbit_eV_per_atom": -0.323, "band_gap_with_spin_orbit_eV": 0.0, "states_at_fermi_level_with_spin_orbit_per_eV_per_atom": 0.03, "dimensions_of_bonding": 3, "is_polar": false, "nearest_neighbours_Å": {"Sb–Se": 2.89, "Tl–Se": 2.89}, "neighbours": {"Tl1": "6 Se (4 at 3.20 and 2 at 3.21 Å) [TlSe₆ octahedron, angles 80 to 100°]", "Tl2": "6 Se (4 at 2.89 and 2 at 2.90 Å) [TlSe₆ octahedron]", "Tl3": "6 Se (4 at 3.20 and 2 at 3.21 Å) [TlSe₆ octahedron, angles 80 to 100°]", "Sb": "6 Se at 2.89 Å [SbSe₆ octahedron]", "Se1": "2 Sb at 2.89 Å and 4 Tl (1 at 2.90, 2 at 3.20 and 1 at 3.21 Å)", "Se2": "4 Tl (1 at 2.89, 2 at 3.20 and 1 at 3.21 Å) and 2 Sb at 2.89 Å"}, "lowest_mixture_of_other_formulas": [{"formula": "TlSbSe2", "space_group": "P2_1/m", "share_of_atoms": 0.667, "formation_energy_eV_per_atom": -0.389, "structure_is_from": "the Materials Project"}, {"formula": "TlSe", "space_group": "I4/mcm", "share_of_atoms": 0.333, "formation_energy_eV_per_atom": -0.371, "structure_is_from": "the Materials Project"}], "energy_above_that_mixture_meV_per_atom": 21}, "notes_on_the_results": {"notes": ["The states at the Fermi level are averaged over about 0.1 eV. Its bands overlap so little that this average may be what gives it most of them, so they and the Sommerfeld coefficient are only rough.", "Through their 6 Se, Tl1 and Tl3 each share edges with 8 Tl and 4 Sb, and corners with 2 Tl (Tl–Se–Tl 172 to 173°) and 4 Sb. Through its 6 Se, Tl2 shares edges with 6 Tl and 6 Sb, and corners with 6 Tl (Tl–Se–Tl 172 to 173°). Through its 6 Se, Sb shares edges with 9 Tl and 3 Sb, and corners with 6 Tl.", "The relaxed crystal is itself among the listed phases, one from Alexandria.", "No moments survive from a start with parallel spins.", "It has no gap, as the valence and conduction bands overlap, by at least 0.06 eV.", "With spin–orbit coupling it has no gap, as the valence and conduction bands overlap by at least 0.08 eV. Without it there is none, as they overlap by at least 0.06 eV. The two overlaps come from different k-points, so a change in them needn't all be the coupling's.", "Its bands, in r²SCAN+rVV10, touch or overlap only slightly, and that functional can close a real gap."], "on_the_method": {"known_error": "On compounds with a large volume per atom in our tests, it missed measured formation enthalpies by 0.06 eV per atom and volumes by 1.7% on average. Its competing phases and elements may have used any of our builds. Put on one zero, their energies agreed within 0.13 meV per atom in nine of ten, but about one magnetic run in fifty ended in another state."}}, "run_times": {"relaxation_and_ground_state": ["The learned potential PET-MAD, first guess at the structure, which DFT may not use (12 atoms): 14 s on 4 vCPUs (AMD EPYC).", "Our DFT code, r²SCAN+rVV10 single point, 3 runs (12 atoms): from 9 s (36 k-points, light settings) to 22 s (36 k-points, spin-polarised, light settings) on 4 vCPUs, summing to 43 s.", "Our DFT code, r²SCAN+rVV10 relaxation, 2 runs (12 atoms): 9 s (63 k-points, 6 steps) and 11 s (135 k-points, 2 steps) on 16 vCPUs.", "Our DFT code, r²SCAN+rVV10 single point with band energies, 3 runs (12 atoms, 84 k-points): from 8 s (bands at 25 k-points) to 20 s (bands at 137 k-points) on 16 vCPUs, summing to 39 s.", "Our DFT code, r²SCAN+rVV10 single point with density of states (12 atoms, 63 k-points, 504-point k-mesh for the density of states): 32 s on 16 vCPUs (Intel Xeon).", "Our DFT code, r²SCAN+rVV10+SOC single point with density of states (12 atoms, 63 k-points, 504-point k-mesh for the density of states): 7.1 min on 16 vCPUs (Intel Xeon).", "Our DFT code, r²SCAN+rVV10+SOC single point with band energies (12 atoms, 63 k-points, bands at 11 k-points): 27 s on 16 vCPUs (Intel Xeon).", "Together these used 2.5 vCPU-hours."]}}